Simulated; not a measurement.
{"formula": "CoSnTeO6", "space_group": "P-31c", "property": "Mössbauer parameters", "of": {"nucleus": "119Sn"}, "method": {"name": "r²SCAN", "program": "dft", "known_error": "In our tests its isomer shifts missed 27 measured ones by 0.12 mm/s on average, and its splittings were typically a quarter off, and too large for tin(II)."}, "notes": ["The parameters are for atoms at rest. Velocities are for the γ ray of 23.87 keV. They are calculated without the U, on the structure and in the magnetic order that r²SCAN+U gave. The splitting has the sign of eQVzz, for the excited level's tabulated quadrupole moment Q of −132 mb (Stone, IAEA, INDC(NDS)-0833, 2021).", "The hyperfine field rests on the calculated magnetic order, leaves out its orbital and dipolar parts, and isn't given as a value. At Sb in Pd₂MnSb it was 15% too large (Phys. Rev. C 13, OSTI 7362589).", "The isomer shift is against CaSnO₃ or SnO₂, from the density at the nucleus by a straight line that is fitted to the measured shifts of 27 sites. How well it ranks similar crystals hasn't been tested.", "Spin–orbit coupling is left out, which can move the gradients at and beside Sn and Te. In our tests it moved some heavy elements' by next to nothing, and Bi's in Bi₂Se₃ by over half.", "The gradients are those of the magnetic state, whose order, uneven filling of the orbitals or slight distortion can give a site a gradient or an asymmetry that the structure's symmetry forbids.", "The remaining notes are on the crystal's structure and ground state.", "In our tests on oxides, the gap in r²SCAN with a U missed measured ones by 0.5 eV on average, and was about as often too wide as too narrow.", "r²SCAN+U can choose the wrong magnetic order, or give one to a crystal that really has none."], "caution": "The crystal's structure or ground state is in some doubt; see the notes after the results.", "structure": {"cell": {"a": 5.216, "c": 8.913}, "sites": [["Co", "2b", 0, 0, 0], ["Sn", "2c", "1/3", "2/3", 0.25], ["Te", "2d", "2/3", "1/3", 0.25], ["O", "12i", 0.0189, 0.3603, 0.631]], "relaxed_in": "r²SCAN+U (U = 2.3 eV on Co)", "starting_structure": "a calculated one from the Alexandria database"}, "values": {"sites": {"Sn": {"isomer_shift_mm_per_s": 0.17, "quadrupole_splitting_mm_per_s": -0.66, "Vzz_1e21_V_per_m2": 7.93, "asymmetry": 0, "Vzz_axis": "along c", "contact_hyperfine_field_T": null}}}, "ground_state": {"method": "r²SCAN+U", "program": "dft", "energy_above_hull_meV_per_atom": 63, "magnetic_order": "antiferromagnetic"}, "notes_on_the_results": {"notes": ["At Sn the calculation gives a contact hyperfine field of zero.", "By Löwdin's projections, Sn's valence shell holds 0.83 s and 1.46 p electrons, of which the p orbital along the axis of Vzz holds 0.47 electrons, and the two across it 0.50 each on average. These counts move charge from anions to cations, so they compare only between sites with like neighbours, and to about 0.03 electron. In our tests an imbalance of under 0.2 electron followed the gradient poorly. In a few test crystals an s electron was worth about +3.6 mm/s of shift, and a p electron −0.4.", "The remaining notes are on the crystal's structure and ground state.", "The electrons with a U may settle in several states, and this is the lowest that a search found in this cell."]}, "run_times": {"this_property": ["r²SCAN single point (18 atoms, 48 k-points, spin-polarised): 21 s on 4 vCPUs (AMD EPYC).", "r²SCAN single point, 2 runs (18 atoms, 245 k-points, spin-polarised): 20 to 23 s each on 16 vCPUs (AMD EPYC).", "r²SCAN single point with electric field gradients (18 atoms, 245 k-points, spin-polarised): 21 s on 16 vCPUs (AMD EPYC).", "Together these used 18 vCPU-minutes."]}}